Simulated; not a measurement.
{"reaction": "In(OiPr)3 → In(OiPr)2 + OiPr", "what": "Loss of OiPr from triisopropoxoindium as a radical, in the gas", "ligands": {"OiPr": "isopropoxo"}, "about": "Each species is calculated as one uncharged molecule in vacuum, in its lowest form found, whatever its form in a real solid, liquid or vapour. Molecules are chosen to fill series, and some have never been made.", "series": ["Loss of OiPr from M(OiPr)3 as a radical, in the gas", "Loss of X from In(OiPr)2X as a radical, in the gas", "Loss of X from InX3 as a radical, in the gas", "Loss of OiPr from In(OiPr)2Z as a radical, in the gas", "Loss of OiPr from In(OiPr)Z2 as a radical, in the gas", "Loss of OiPr from In(OiPr)ₙ(NMe2)₃₋ₙ as a radical, in the gas", "Loss of OiPr from In(OiPr)ₙCl₃₋ₙ as a radical, in the gas"], "method": {"program": "The DFT code, in Gaussian basis sets, with all electrons and scalar relativity (X2C).", "structures": "Shapes, conformers and spins were searched with the learned potential OrbMol-v2. The lowest few of each spin were then relaxed in PBE0-D3(BJ), which also gave the harmonic vibrations. That used x2c-TZVPPall on C and H, and the energies' basis on other atoms.", "energies": "Single points on those structures, each with a search for lower electronic states, in x2c-TZVPPall (quadruple zeta from K on) with added diffuse functions, and with no counterpoise correction. Open shells are unrestricted, and so is a singlet where that lowers it. Each species has the spin that is lowest in ωB97M-V, which is the main method. ωB97M(2) is a double hybrid.", "CCSD(T)": "On restricted Hartree–Fock orbitals, in x2c-TZVPPall, plus MP2's change on going to x2c-QZVPPall with added diffuse functions. Hf to Hg instead have cc-pwCVTZ-PP and cc-pwCVQZ-PP, with core potentials. The valence is correlated, with any shells just under it, and the rest is frozen. It isn't extrapolated to a complete basis.", "thermal_terms": "An ideal gas at 1 bar, of rigid rotors with PBE0-D3(BJ)'s unscaled harmonic vibrations. The entropy of modes under about 100 cm⁻¹ is damped by Grimme's formula. Only one conformer counts, so entropies and free energies of floppy molecules are rough. All the methods share these terms, and the spin–orbit shift.", "charges_and_bond_orders": "Intrinsic charges and spin populations come from the DFT code's own form of intrinsic atomic orbitals, and bond orders are Wiberg–Mayer indices in similar orbitals.", "spin_orbit_coupling": "Its shift is that of self-consistent two-component PBE0, in a triple-zeta basis with spin–orbit core potentials on heavy atoms. A light degenerate radical has its first-order lowering instead, and a free F, Cl or Br atom has its hydride's shift plus that lowering (an atom's from the DFT code's built-in PBE atom)."}, "check_against_measurements": "This reaction counts as unchecked, as the check had too few cases like it. On 36 measured main-group bond enthalpies (nearly all to H, halogens or alkyls, and none of them to Ga or In), ωB97M-V is off by a mean of 10 kJ/mol (3.1%), and passes the marks that were set beforehand.", "check_of_the_search": "Of 139 random reactions that were searched again, with 2.5 times the effort and other random starts, 0 of 263 species and 2 of 32 saddles came out over 4 kJ/mol lower. The largest fall in a barrier was 41 kJ/mol (13%). The reaction enthalpies moved by a mean of 0.1 kJ/mol (0.04%). That leaves out 1 whose repeat hadn't ended.", "products_less_reactants": {"enthalpy_at_298_K_kJ_per_mol": {"ωB97M-V": 305.3, "PBE0-D3(BJ)": 280.5, "r²SCAN-D4": 275.1, "ωB97M(2)": 313.7, "CCSD(T)": 316.3}, "agreement": "The 5 values agree on its sign. They span 41 kJ/mol, or 14% of ωB97M-V's.", "its_parts_kJ_per_mol": {"ωB97M-V electronic energy": 316.8, "spin–orbit shift": 0.0, "PBE0-D3(BJ) zero-point energy": -12.2, "heating to 298 K": 0.7}, "PBE0-D3(BJ)_entropy_at_298_K_J_per_mol_K": 203, "ωB97M-V_Gibbs_energy_at_1_bar_kJ_per_mol": {"298 K": 245, "500 K": 201, "700 K": 157}, "D3(BJ)_dispersion's_part_of_PBE0's_value_kJ_per_mol": 16.6}, "the_broken_bond_in_PBE0-D3(BJ)": {"ligand": "OiPr", "distances_Å": {"In–O": 1.983}, "bond_order": 0.78, "relaxed_force_constant_N_per_m": 283, "ligand's_intrinsic_charge_e": -0.42, "ligand's_Bader_charge_e": -0.6, "electronic_energy_to_part_the_unrelaxed_fragments_kJ_per_mol": 305, "their_relaxation_afterwards_kJ_per_mol": {"the rest": -9, "the ligand": -5}}, "ceilings_on_the_rate": {"method": "A rough ceiling, as no path was searched: the equilibrium constant, times the rate at which the two products would rejoin if every collision of hard spheres 5 Å across did so, and at most kT/h. A barrier to rejoining, a change of spin or the need to line up makes the real rate lower, perhaps by powers of ten. It's the forward rate alone, in the high-pressure limit, so a small molecule at a reactor's pressure can be far slower, and a surface far faster. The rates aren't checked against measurements, and an error of 10 kJ/mol changes one 8-fold at 300 °C. The methods share their entropies, whose error can be tenfold too, and isn't in the spread.", "200 °C": {"log10_of_the_rate_per_s": {"ωB97M-V": -13.1, "PBE0-D3(BJ)": -10.3, "r²SCAN-D4": -9.7, "ωB97M(2)": -14.0, "CCSD(T)": -14.3}, "spread_across_methods_in_powers_of_ten": 4.6, "in_ωB97M-V": {"set_by": "the products' parting", "ΔH_kJ_per_mol": 304, "log10_of_the_prefactor_of_exp(−ΔH/RT)_per_s": 20.5}}, "300 °C": {"log10_of_the_rate_per_s": {"ωB97M-V": -7.1, "PBE0-D3(BJ)": -4.9, "r²SCAN-D4": -4.4, "ωB97M(2)": -7.9, "CCSD(T)": -8.1}, "spread_across_methods_in_powers_of_ten": 3.8, "in_ωB97M-V": {"set_by": "the products' parting", "ΔH_kJ_per_mol": 303, "log10_of_the_prefactor_of_exp(−ΔH/RT)_per_s": 20.5}}, "400 °C": {"log10_of_the_rate_per_s": {"ωB97M-V": -3.0, "PBE0-D3(BJ)": -1.0, "r²SCAN-D4": -0.6, "ωB97M(2)": -3.6, "CCSD(T)": -3.8}, "spread_across_methods_in_powers_of_ten": 3.2, "in_ωB97M-V": {"set_by": "the products' parting", "ΔH_kJ_per_mol": 302, "log10_of_the_prefactor_of_exp(−ΔH/RT)_per_s": 20.5}}}, "species": [{"species": "In(OiPr)3", "name": "triisopropoxoindium", "formula": "C9H21InO3", "spin": "singlet", "starts_relaxed": {"by the learned potential": 52, "by DFT, until clearly higher": 2}, "in_PBE0-D3(BJ)": {"bonds_to_the_centre": [{"ligand": "OiPr", "count": 3, "distances_Å": {"In–O": 1.983}, "bond_order": 0.78, "relaxed_force_constant_N_per_m": 283, "ligand's_intrinsic_charge_e": -0.42}], "angles_degrees": {"O–In–O": [120]}, "centre's_charge_e": {"intrinsic": 1.27, "Bader": 1.8}, "dipole_moment_D": 0.01, "highest_filled_level_eV": -7.49, "orbital_gap_eV": 6.14, "zero_point_energy_kJ_per_mol": 769.6, "entropy_at_298_K_J_per_mol_K": 569, "strongest_harmonic_infrared_bands_[cm⁻¹,km/mol]": [[999, 261], [1162, 266], [1194, 184], [3106, 197], [3129, 127]], "atoms_Å": "In 0.000 0.000 0.000; C 1.329 -3.043 -0.688; C 0.303 -2.447 -1.635; C 0.963 -1.694 -2.774; O -0.620 -1.630 -0.944; H 1.983 -3.749 -1.203; H 1.962 -2.252 -0.270; H 0.832 -3.567 0.130; H -0.297 -3.264 -2.058; H 1.593 -0.887 -2.380; H 1.604 -2.350 -3.367; H 0.208 -1.262 -3.433; C 1.752 2.902 0.066; C 2.370 1.647 0.652; C 2.124 1.545 2.145; O 1.921 0.489 -0.023; H 0.671 2.913 0.248; H 1.929 2.948 -1.010; H 2.170 3.802 0.522; H 3.454 1.678 0.478; H 1.047 1.540 2.352; H 2.564 0.629 2.542; H 2.557 2.395 2.679; C -3.267 0.808 -0.405; C -2.671 0.797 0.991; C -2.893 -0.534 1.685; O -1.301 1.142 0.967; H -4.345 0.635 -0.378; H -2.821 0.013 -1.013; H -3.084 1.768 -0.889; H -3.156 1.585 1.583; H -3.958 -0.756 1.788; H -2.445 -0.524 2.679; H -2.443 -1.345 1.101"}}, {"species": "In(OiPr)2", "name": "diisopropoxoindium", "formula": "C6H14InO2", "spin": "doublet", "⟨S²⟩_in_ωB97M-V": 0.759, "starts_relaxed": {"by the learned potential": 48, "by DFT, until clearly higher": 3}, "in_PBE0-D3(BJ)": {"bonds_to_the_centre": [{"ligand": "OiPr", "count": 2, "distances_Å": {"In–O": 2.019}, "bond_order": 0.83, "relaxed_force_constant_N_per_m": 216, "ligand's_intrinsic_charge_e": -0.39}], "angles_degrees": {"O–In–O": [107]}, "centre's_charge_e": {"intrinsic": 0.79, "Bader": 1.15}, "centre's_intrinsic_spin_population": 0.57, "dipole_moment_D": 2.36, "highest_filled_level_eV": -6.0, "orbital_gap_eV": 2.63, "zero_point_energy_kJ_per_mol": 509.4, "entropy_at_298_K_J_per_mol_K": 473, "strongest_harmonic_infrared_bands_[cm⁻¹,km/mol]": [[1002, 108], [1194, 245], [1331, 140], [3104, 172], [3132, 84]], "atoms_Å": "In 0.000 0.000 0.000; C -1.123 -1.327 -3.077; C -1.347 -2.087 -1.781; C -0.287 -3.153 -1.565; O -1.452 -1.226 -0.683; H -1.886 -0.558 -3.204; H -0.141 -0.840 -3.061; H -1.152 -1.993 -3.942; H -2.323 -2.591 -1.850; H 0.707 -2.692 -1.528; H -0.460 -3.675 -0.623; H -0.286 -3.886 -2.374; C 1.144 1.322 3.071; C -0.063 1.924 2.374; C 0.311 3.154 1.565; O -0.746 0.978 1.601; H 0.854 0.434 3.634; H 1.898 1.031 2.330; H 1.608 2.034 3.758; H -0.779 2.236 3.150; H -0.568 3.561 1.063; H 0.743 3.933 2.196; H 1.052 2.889 0.802"}}, {"species": "OiPr", "name": "isopropoxyl radical", "formula": "C3H7O", "smiles": "CC(C)[O]", "spin": "doublet", "⟨S²⟩_in_ωB97M-V": 0.754}], "run_times": ["search over shapes, conformers and spins, with the learned potential OrbMol-v2, 3 runs (11 to 34 atoms): 14 to 464 s each on 4 vCPUs (AMD EPYC).", "PBE0-D3(BJ) relaxations and vibrations, in the DFT code (34 atoms): 396 s on 16 vCPUs (AMD EPYC).", "single points in four functionals, with PBE0's charges and bond orders, in the DFT code (34 atoms): 230 s on 16 vCPUs (AMD EPYC).", "PBE0-D3(BJ) relaxations and vibrations, in the DFT code (23 atoms): 492 s on 8 vCPUs (AMD EPYC).", "single points in four functionals, with PBE0's charges and bond orders, in the DFT code (23 atoms): 133 s on 8 vCPUs (AMD EPYC).", "PBE0-D3(BJ) relaxations and vibrations, in the DFT code (11 atoms): 35 s on 4 vCPUs (AMD EPYC).", "single points in four functionals, with PBE0's charges and bond orders, in the DFT code (11 atoms): 49 s on 4 vCPUs (AMD EPYC).", "PBE0 single points without and with spin–orbit coupling, in the DFT code (34 atoms): 30 s on 16 vCPUs (AMD EPYC).", "CCSD(T) in a triple-zeta basis, and MP2 in a quadruple-zeta one, in the DFT code, 2 runs (23 to 34 atoms): 46 to 59 s each on one H200.", "PBE0 single points without and with spin–orbit coupling, in the DFT code (23 atoms): 97 s on 8 vCPUs (AMD EPYC).", "PBE0 single points without and with spin–orbit coupling, in the DFT code (11 atoms): 33 s on 4 vCPUs (AMD EPYC).", "CCSD(T) in a triple-zeta basis, and MP2 in a quadruple-zeta one, in the DFT code (11 atoms): 95 s on 8 vCPUs (AMD EPYC).", "PBE0-D3(BJ) single points of the two unrelaxed fragments, in the DFT code (23 atoms): 16 s on 8 vCPUs (AMD EPYC)."]}